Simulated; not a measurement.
{"film": "amorphous In–Zn oxide (In:Zn = 2:1)", "defect": "one F in place of an O", "series": "F atoms in place of O in amorphous In–Zn oxide (In:Zn = 2:1), from site to site", "method": "Plane-wave PAW DFT in our DFT code, at the one k-point (¼, ¼, ¼) and at the film's own fixed lattice. r²SCAN found the structures, with the middle of a smooth cutoff at 330 eV in the searches and then at 540 eV. HSE06, DD-PBE0 and HISS are single points at those structures, at 510 eV. DD-PBE0 has 1/ε∞ = 0.246 of exact exchange, by the film's calculated ε∞, and HISS is a double range-separated hybrid. An even number of electrons was relaxed without spin, and then tested for a lower magnetic state in r²SCAN, but not in the hybrids. \"HSE06, relaxed\" is no single point, but has each structure converged again in HSE06. At each charge DFT relaxed starting structures about the site. Where a first round of those gave a form of the wanted sort, with an even number of electrons, a learned potential proposed more. The lowest form of that sort was taken, which needn't be the lowest in the cell. Where hops were searched, it then settled, step by step, into any lower minimum that it reaches with its charge kept, either over less than 0.2 eV or, if that minimum is no hop away, by a way no higher than its lowest hop. The film wasn't annealed about it. At +1 it's the ion F⁻ at the chosen O's site, or within 2.5 Å of it. At −1, r²SCAN searched for a form that traps two further electrons on metals, of which one lies within 4.2 Å of that site or of the ion. Where there is none, or the level (+1/−1) lies over the conduction edge, it's a shallow donor as far as this search shows, and any such trap is at most metastable. Its starts had the ion at or beside its site, so that form and level are for an ion that has had no time to diffuse away. Parting into a neutral vacancy and a distant ion is often lower, and is estimated apart, where both were calculated. That adds the vacancy's formation energy to that of the added ion that is its cell's lowest in r²SCAN, with no interaction or barrier. Charge 0 wasn't searched, since all three traps of one electron that we tested gave it to the band in a larger cell. A formation energy has the Fermi level at the same method's conduction edge, counts F from ½F₂ and O from ½O₂ at rest, and has Kumagai and Oba's correction for a charge's images. A level (q/q′) is the Fermi level at which those charges' lowest forms tie. Unless they say otherwise, levels are counted from the same method's conduction edge in the perfect cell, with its atoms at rest, so a positive one is in the band. The valence edge is that cell's highest filled level, and a level under it means that the holes would rather be in the band. Two charges' forms may lie at different places, and what is calculated from both then includes the energy of that move. The edges are from a 2×2×2 mesh through Γ. Electrons that spread over more than a quarter of the atoms are the band's, and give no value. Atoms' charges and spins, lengths and harmonic wavenumbers are r²SCAN's, the last with all but the defect's own atoms held. A free energy adds the ideal gases, those atoms' modes and an O₂'s spin states, less the chosen O's three modes for each O of the film that those atoms include or replace, and no other change in the film's vibrations or edges. To see whether the glass itself had relaxed, each of r²SCAN's forms was undone and relaxed, which can miss a gain. A form one hop away wasn't, and may include one. It's the end of a hop that was recorded, and others may end lower. In, Ga and Zn count as bonded to O, F or N within 2.65, 2.35 and 2.5 Å, and to Cl within 0.35 more. Two anions are bonded within 2.1 Å, or 2.3 with Cl. A metal's count of O leaves out an added O₂. Its bond to O is broken or made if it passes that length by 0.15 Å on both sides. Coordinates are in Å from the middle of the defect's anions, or from the O that has most of a lone hole, as are a form's distances to the chosen site and to other forms. The film's change leaves out any atom that is added or taken out, with its bonds.", "film's_making": "The film is modelled by 8 cubic, periodic and stoichiometric cells of 168 atoms, with no surface and no hydrogen of their own. A learned potential cooled each from a melt, at 30 K/ps from 1,900 to 700 K, at no pressure. Most compositions were cooled more slowly, but those like this one then tend to crystallise. r²SCAN relaxed the cells to zero pressure, though a cube keeps a shear stress of about 1 GPa, and aged them: it put a vacancy (neutral, and +2) or a proton at each O, or a hydride beside each metal atom, relaxed, undid that and relaxed again, and kept any form that was over 0.04 eV lower with no O–O or metal–metal bond. A wider search can still find lower ones. A sputtered or ALD film isn't made so, and its structure may differ.", "known_errors": "At 30 sites of ten such defects in three compositions, r²SCAN's search was repeated with up to twice the starts and other random shakes. Of their 55 forms, 51 kept their energy within 0.05 eV. The other four differed by 0.3 to 0.5 eV (20 to 35% of r²SCAN's mean gap), two each way, so a search can miss a lower form. The two that fell were among the five traps beside F or Cl, so the level (+1/−1) may well be too high, there by 0.15 eV. In cells four times as large, relaxed again in r²SCAN at the lower cutoff and with no new search, 55 formation energies moved by 0.13 eV, and 39 levels by 0.12 (root mean squares; both about 9% of that gap). Those of charged added O, of two holes and of two trapped electrons moved by up to 0.5. At the same structures, 16 r²SCAN levels differed in VASP by 0.04 eV, and 47 formation energies by 0.08 (root mean squares; 3 and 6% of that gap). From each method's conduction edge, 27 two-electron levels of added O, and of N, F or Cl in an O's place, lay on average 0.60 eV higher in r²SCAN than in the RPA with G₀W₀'s edge, and 0.42 higher in HSE06 (20 and 14% of G₀W₀'s gap). DD-PBE0's and HISS's differed from the RPA's by 2 and 4% of it (root mean squares).", "lab_check": "No energy or level of this defect in an amorphous film was compared with a measurement, so those and their trends with composition are unchecked. In crystals, the enthalpies of making ZnF₂ and GaF₃ from their metals' oxides and F₂, with O₂ given off, were compared with measured ones, at 298 K and with r²SCAN's harmonic modes. HSE06's were 2.5% off (0.05 eV for each F; a root mean square), within our bar of 0.2 eV, r²SCAN's and DD-PBE0's 3%, and HISS's 6%. In crystalline In₂O₃ and ZnO, r²SCAN's search found no form that traps further electrons. That agrees with measured films of In₂O₃ and (Mg,Zn)O, in which F is a shallow donor, though most of their F gives no carrier. HSE06's gap of amorphous InGaZnO₄ is 21% under measured ones, and DD-PBE0's and HISS's are 8 to 9% over.", "cell": {"atoms": "In48 Zn24 O96", "side_Å": 13.01, "film's_density_g/cm³": 6.48}, "site": "cell 6, site 158 (In3), an O that was chosen at random, apart from its cell's others", "that_O_in_the_perfect_film": {"its_metals_(and_how_many_O_each_has)": "In at 2.09 Å (6 O), In at 2.09 Å (5 O), In at 2.12 Å (5 O)", "Bader_charge_e": -1.28, "electron's_potential_energy_over_the_mean_at_O_eV": 0.17, "atoms_within_3.5_Å_of_it_xyz": "O 0.00 0.00 0.00; In 0.43 0.24 2.03; In 1.85 0.35 -0.91; In -1.72 -1.15 -0.46; O -1.46 -1.00 2.23; O -1.00 1.98 1.80; O 2.72 0.04 1.03; O -0.51 -2.41 -1.66; Zn 1.14 -2.82 -0.66; O 1.06 0.63 -2.88; Zn -0.37 -0.73 -3.04; O -2.15 -0.09 -2.34; O 2.53 -1.56 -1.45; O 0.88 -2.98 1.23; In -2.84 0.83 1.87"}, "cell's_gap_eV": {"r²SCAN": 0.78, "HSE06": 1.84, "DD-PBE0": 2.48, "HISS": 2.74, "HSE06, relaxed": 1.9}, "calculated_static_permittivity_in_the_correction": 14.2, "charges": [{"charge": "+1", "starting_structures": "22", "it_is": "a fluoride ion", "its_anions": [{"atom": "F", "its_metals_(and_how_many_O_each_has)": "In at 2.14 Å (4 O), In at 2.31 Å (5 O), In at 2.46 Å (5 O)", "Bader_charge_e": -0.81}], "from_the_chosen_site_Å": 0.58, "film's_change": {"furthest_move": "O by 1.29 Å", "move_over_0.5_Å": "3 O", "bonds_broken": "1 In–O and 2 Zn–O", "bonds_made": "1 In–O and 1 Zn–O"}, "atoms_within_3.5_Å_xyz": "F 0.00 0.00 0.00; In 2.00 -0.15 -0.74; In 0.52 -0.03 2.25; In -1.83 -1.63 -0.17; O -1.26 -1.30 1.88; O -0.96 1.58 2.11; O 2.45 -0.45 1.31; O 1.07 0.13 -2.61; O -2.15 -0.56 -2.02; Zn -0.37 -1.23 -2.75; O -0.53 -2.85 -1.27; Zn -1.61 2.73 0.60; O 2.78 1.76 -0.88; O -0.75 3.16 -1.11; O 2.50 -2.11 -1.10", "its_own_atoms'_wavenumbers_cm⁻¹": [378, 261, 162], "formation_energy_eV": {"r²SCAN": -1.95, "HSE06": -1.78, "DD-PBE0": -1.49, "HISS": -1.41, "HSE06, relaxed": -1.76}, "of_which_the_images'_correction_in_r²SCAN_eV": 0.1, "to_add_for_a_free_energy_eV": {"against": "1 bar of F₂ and 0.2 bar of O₂", "100 °C": -0.06}}, {"charge": "−1", "starting_structures": "36, of which 36 shared their charge with a band, or had no bond to hold it", "no_form": "r²SCAN found none here, and the hybrids weren't tried."}], "levels_from_the_conduction_edge_eV": "None was found: in r²SCAN no form kept further electrons at the defect, so there it's probably a shallow donor.", "formation_energy_of_this_site's_bare_vacancy,_before_any_settling_elsewhere,_by_charge_eV": {"+2": {"r²SCAN": 1.56, "HSE06": 1.54, "DD-PBE0": 2.13, "HISS": 2.52, "HSE06, relaxed": 1.57}, "0": {"r²SCAN": 2.97, "HSE06": 2.7, "DD-PBE0": 2.71, "HISS": 3.11, "HSE06, relaxed": 2.66}}, "energy_of_filling_it_from_½F₂,_with_electrons_at_the_conduction_edge_eV": {"from charge 0 to +1": {"r²SCAN": -4.91, "HSE06": -4.48, "DD-PBE0": -4.2, "HISS": -4.51, "HSE06, relaxed": -4.42}, "from charge +2 to +1": {"r²SCAN": -3.51, "HSE06": -3.32, "DD-PBE0": -3.62, "HISS": -3.93, "HSE06, relaxed": -3.33}}, "if_it_parts_into_that_vacancy_and_a_distant_ion": {"added_ions_compared_in_this_cell": 2, "formation_energy_of_the_lowest_at_−1_eV": {"r²SCAN": -2.8, "HSE06": -2.67, "DD-PBE0": -2.97, "HISS": -3.31, "HSE06, relaxed": -2.73}, "its_sum_with_the_neutral_vacancy's_eV": {"r²SCAN": 0.17, "HSE06": 0.03, "DD-PBE0": -0.26, "HISS": -0.21, "HSE06, relaxed": -0.06}, "level_(+1/−1)_with_that_sum,_from_the_conduction_edge_eV": {"r²SCAN": 1.06, "HSE06": 0.9, "DD-PBE0": 0.62, "HISS": 0.6, "HSE06, relaxed": 0.85}}, "notes": ["At charge +1, this is the form into which it settled while its hops were searched, 0.03 eV under the first search's lowest in r²SCAN. "], "note_on_the_runs": "A run of rough relaxations has up to four, with the time of all and the steps of the longest.", "run_times": ["rough r²SCAN relaxations of a search, in our DFT code, 26 runs (168 atoms): 49 to 1,731 s each on 4 vCPUs (AMD EPYC, AMD EPYC 9755, Intel Xeon).", "relaxations with a learned potential, and not DFT (168 atoms): 7 s on one shared H100.", "r²SCAN relaxation and single point, in our DFT code, 3 runs (168 atoms): 157 to 436 s each on 8 vCPUs (AMD EPYC, AMD EPYC 9755, Intel Xeon).", "single points in HSE06, DD-PBE0, HISS, with the search for lower states, in our DFT code, 2 runs (168 atoms): 39 to 73 s each on one H100.", "HSE06 relaxation and single point, in our DFT code, 2 runs (168 atoms): 21 to 22 s each on one H100.", "r²SCAN force constants by finite differences, in our DFT code, 3 runs (168 atoms): 307 to 375 s each on 8 vCPUs (AMD EPYC 9755, Intel Xeon).", "the molecule F₂ in each method, with its modes, in our DFT code (2 atoms): 208 s on 8 vCPUs (AMD EPYC 9755).", "the molecule O₂ in each method, in our DFT code (2 atoms): 246 s on 8 vCPUs (AMD EPYC).", "single points in HSE06, DD-PBE0, HISS, with the search for lower states, in our DFT code (168 atoms): 42 s on one H200.", "HSE06 relaxation and single point, in our DFT code (168 atoms): 20 s on one H200.", "single points in r²SCAN, HSE06, DD-PBE0, HISS, with the search for lower states, in our DFT code (168 atoms): 130 s on one H200.", "single points in HSE06, with the search for lower states, in our DFT code (168 atoms): 42 s on one H100."]}